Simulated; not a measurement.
{"formula": "NbMnP", "space_group": "Pnma", "property": "magnetic ground state among collinear orders", "method": {"name": "r²SCAN", "program": "dft", "known_error": "On metals of V to Ni other than oxides and halides in our tests, it told rightly whether a magnet has a net moment or is an antiferromagnet in 82 of 96, made strong magnets' net moments 14% too large on average, and gave moments to 13 of 22 that have no magnetic order."}, "notes": ["The moments are spins alone, and a site's is that within a sphere whose radius is about 0.4 of its atom's shortest bond.", "r²SCAN can give a metal moments that are too large, or that the real one lacks, and can choose the wrong order."], "caution": "Some of these results are doubtful; see the notes after them.", "structure": {"cell": {"a": 6.22, "b": 3.504, "c": 7.421}, "sites": [["Nb", "4c", 0.0331, 0.25, 0.1669], ["Mn", "4c", 0.1393, 0.25, 0.5612], ["P", "4c", 0.2671, 0.25, 0.8679]], "relaxed_in": "r²SCAN", "starting_structure": "a calculated one from the Materials Project"}, "values": {"magnetic_order": "antiferromagnetic", "kind_of_order_is_decided_in_this_method": true, "net_moment_μB_per_formula_unit": 0.0, "site_moments_μB": {"Mn": [2.48, -2.48]}, "list_of_orders": [{"order": "the ground state's order (spins opposed in none of the Mn–Mn pairs at 2.63 Å, all at 4.23 Å and all at 5.54 Å)", "energy_meV_per_magnetic_atom": -87}, {"order": "spins opposed in none of the Mn–Mn pairs at 2.63 Å, half at 4.23 Å and half at 5.54 Å", "energy_meV_per_magnetic_atom": -57}, {"order": "spins opposed in all of the Mn–Mn pairs at 2.63 Å, all at 4.23 Å and all at 5.54 Å", "energy_meV_per_magnetic_atom": -13.1}, {"order": "parallel spins", "energy_meV_per_magnetic_atom": 0}]}, "measured": ["The measured magnetic order is antiferromagnetic, noncollinear, with the cell not enlarged (quoted by Kotegawa et al., arXiv:2305.02028, 2023).", "The measured ordered moment of its Mn atoms is 1.2 μB (quoted by Kotegawa et al., arXiv:2305.02028, 2023).", "A real order can be non-collinear, or repeat over a longer distance than any of the few arrangements that are calculated.", "An ordered moment that is measured by neutrons includes the orbital part, and in an antiferromagnet is lowered by zero-point fluctuations of the spins, while a calculated one is the spin within a sphere."], "ground_state": {"method": "r²SCAN", "program": "dft", "energy_above_hull_meV_per_atom": 0}, "notes_on_the_results": {"notes": ["By their coarse meshes of k-points, the list's energies can be several meV off.", "Spins are parallel out to 3.50 Å, and opposed in all of the Mn–Mn pairs at 4.19 Å and in all at 4.33 Å. The spins form (100) layers 1.4 to 1.7 Å apart, two up and two down.", "This is the lowest state found from 19 collinear starts. The list's distances and energies, per Mn, are from rougher runs with fewer k-points, on the structure relaxed from parallel spins. With the two compared states relaxed and with the full k-points, this state lies 95 meV per Mn below parallel spins. The list leaves out further states, from +11.6 up."]}}